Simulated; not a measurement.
{"formula": "Y2Zr2O7", "space_group": "C2/m", "property": "orbital make-up of the electronic states", "method": {"name": "r²SCAN, with Löwdin's projections of the states", "program": "our DFT code", "known_error": "In our tests on 61 crystals, our DFT code and VASP agreed within 0.05 eV on a centre and 1 point on a share nine times in ten, but another choice of orbitals often changes a share by 10 to 60% of itself, and typically moves a centre by 0.1 eV, or by 0.3 for an early metal's d and 0.7 for a metal's p."}, "notes": ["Our DFT code projects the states on free atoms' orbitals, made orthogonal by Löwdin's method, and our own script averages over energy, so counts and shares are approximate.", "A shell's centre is the mean energy of the middle 80% of its filled states, over all its element's atoms, and its marks are the means around their 10% and 90% points. Its count includes its share of the bonds, so a formally empty shell has one too.", "What a shell has below the lowest energy that is counted, as in the 2s bands of N, O and F, is left out, so its count can be short.", "Energies are from the valence-band top, and states are counted down to −12 eV. A shell may have gaps between its marks, so its centre is a mean and needn't be a level. Weight in a distant band can pull a mark far out, and the centre too.", "The shares of the highest filled and the lowest empty state are means over any states that are degenerate with them. Those within 0.3 eV can differ, since a flatter band nearby can outweigh that state.", "The d shell of Y is wide enough to take in part of the neighbours' states, so its weight in the filled states can be too high.", "The remaining notes are on the crystal's structure and ground state.", "The gap in r²SCAN is typically 20 to 30% too narrow, by our tests."], "caution": "Some of these results are doubtful; see the notes after them.", "values": {"filled_shells": {"Y 4d": {"electrons_per_atom": 1.1, "centre_eV": -1.97, "lower_mark_eV": -2.9, "upper_mark_eV": -0.7}, "Zr 4d": {"electrons_per_atom": 1.8, "centre_eV": -2.22, "lower_mark_eV": -3.1, "upper_mark_eV": -1.0}, "O 2p": {"electrons_per_atom": 4.9, "centre_eV": -1.41, "lower_mark_eV": -2.8, "upper_mark_eV": -0.3}}, "shares_within_0.3_eV_of_the_valence_band_top_percent": {"O 2p": 95, "Y 4d": 1, "Zr 4d": 1, "the rest": 3}, "shares_within_0.3_eV_of_the_conduction_band_bottom_percent": {"Zr 4d": 6, "Y 4d": 4, "O 2p": 3, "the rest": 86}, "shares_of_the_highest_filled_state_percent": {"O 2p": 97, "the rest": 2}, "shares_of_the_lowest_empty_state_percent": {"Zr 4d": 4, "Y 4d": 4, "O 2p": 1, "the rest": 91}}, "structure": {"cell": {"a": 6.941, "b": 9.44, "c": 5.564, "beta": 99.84}, "sites": [["Y", "4g", 0, 0.3087, 0], ["Zr", "4i", 0.2569, 0, 0.4007], ["O", "2c", 0, 0, 0.5], ["O", "4i", 0.442, 0, 0.7315], ["O", "8j", 0.2328, 0.1742, 0.2009]], "relaxed_in": "r²SCAN", "starting_structure": "a calculated one from the Materials Project"}, "ground_state": {"method": "r²SCAN", "program": "our DFT code", "energy_above_hull_meV_per_atom": 127, "magnetic_order": "none"}, "notes_on_the_results": {"notes": ["The rest of the states lies in shells that aren't named, such as most elements' outer s, or in no orbital, as between the atoms. At the conduction-band bottom it is so large that the named shells are a poor description. Most metals' empty p shells aren't projected on, so their neighbours' counts and shares take in part of that weight.", "The remaining notes are on the crystal's structure and ground state.", "Another structure of this formula, one from the Materials Project in space group Fd-3m, lies 73 meV per atom below the crystal."]}, "run_times": {"this_property": ["Our DFT code, r²SCAN single point with density of states (11 atoms, 5×5×5 k-mesh, 10×10×10 k-mesh for the density of states): 21 s on 16 vCPUs (AMD EPYC)."]}}